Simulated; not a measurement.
{"formula": "Y2MgRu", "space_group": "Pnma", "property": "electric field gradients and quadrupole couplings", "method": {"name": "r²SCAN", "program": "dft", "known_error": "In our tests on 74 crystals, 83 quadrupole couplings of various elements lay typically 10% from the measured ones, and within 25% four times in five, though small ones can be far off."}, "notes": ["The gradients are for atoms at rest. Vzz is the tensor's principal value of largest size. A coupling is the size of eQVzz/h, for the isotope's tabulated quadrupole moment Q (Stone, IAEA, INDC(NDS)-0833, 2021)."], "caution": "Some of these results are doubtful; see the notes after them.", "structure": {"cell": {"a": 7.536, "b": 7.255, "c": 7.462}, "sites": [["Y", "8d", 0.1629, 0.0036, 0.1607], ["Mg", "4c", 0.0093, 0.25, 0.4816], ["Ru", "4c", 0.3623, 0.25, 0.3638]], "relaxed_in": "r²SCAN", "starting_structure": "a calculated one from the Open Quantum Materials Database"}, "values": {"sites": {"Y": {"Vzz_1e21_V_per_m2": -5.94, "asymmetry": 0.76}, "Mg": {"Vzz_1e21_V_per_m2": 1.29, "asymmetry": 0.46, "Vzz_axis": "along b", "isotope": "25Mg", "quadrupole_coupling_size_MHz": 6.19, "highest_NQR_line_MHz": 1.79}, "Ru": {"Vzz_1e21_V_per_m2": -7.8, "asymmetry": 0.03, "isotope": "101Ru", "quadrupole_coupling_size_MHz": 86.8, "highest_NQR_line_MHz": 26.0}}}, "ground_state": {"method": "r²SCAN", "program": "dft", "energy_above_hull_meV_per_atom": 71, "magnetic_order": "none"}, "notes_on_the_results": {"notes": ["At Y and Ru, a coarser mesh of k-points may change the gradient by up to a quarter, or by 0.04 × 10²¹ V/m² where it is small.", "The remaining notes are on the crystal's structure and ground state.", "The crystal lies 71 meV per atom above another structure of this formula, one built by analogy with a form of Sc₂MgRu, in space group P4/mmm."]}, "run_times": {"this_property": ["r²SCAN single point with electric field gradients, 2 runs (16 atoms): 24 s (240 k-points) and 30 s (432 k-points) on 16 vCPUs (Intel Xeon)."]}}